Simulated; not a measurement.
{"fragment": "TaF5", "formula": "TaF5", "covered_by": "Si*, 18 in the cell, or 11.8 a nm²", "face": "TaSi₂(10-12)", "about": "Part of a network of reactions for the thermal atomic layer deposition of TaSi2 on itself. The slab was cut from the crystal at rev-vdW-DF2's lattice (a = 4.800, c = 6.586 Å), and is 7.6 Å thick, with its lowest 52% of atoms held and Si outermost. In rev-vdW-DF2 it had the lowest surface energy of 24 endings of 6 low-index faces that aren't polar, each in its smallest cell, at chemical potentials midway between those of the film's equilibria with its two neighbouring solids. In rev-vdW-DF2's tests of this slab with Cl, CO and an adatom, a finer k-mesh than the energies' moved an energy of adsorption by up to 0.009 eV (0.6%), a wider cell (where the site was the same) by 0.01 eV (0.7%), and more held layers by 0.06 eV (3.8%), where the percentages are of those energies' mean size.", "method": "Plane-wave PAW DFT in our DFT code. rev-vdW-DF2 made the structures and vibrations, from starts that learned potentials proposed, and r²SCAN+rVV10, optB88-vdW and RPBE are single points on those structures. optB88-vdW is close kin to rev-vdW-DF2, so their agreement shows little. RPBE has no dispersion, so it binds large fragments too weakly, to the slab and to each other. A star marks what is adsorbed. Energies are electronic, with no zero-point energy unless they say so. PET-MAD ran with D3 dispersion. The slab is Ta27Si60, with its lowest 45 atoms held, in a cell of 1.53 nm² by 27.5 Å, with a dipole correction. Its k-mesh is 2×2 shifted for structures and 3×3 shifted for energies, which are extrapolated from a Gaussian smearing of 0.2 eV. Each energy had a search for lower electronic states. rev-vdW-DF2's also tested for a magnet, and the other methods have spin only where it found one. In a bond or a structure the slab's atoms are marked (s) and the layer's (l), and z is from the slab's highest atom under the layer alone. Atoms count as bonded within 1.22 times the sum of their covalent radii plus 0.1 Å, and hollows of different stacking aren't told apart. Wavenumbers are with the slab held still, so by the reduced mass the stretch of a bond to one of its atoms is too low, by up to about half where that atom is much the lighter. The layer is held still too, so the stretch of a heavy atom's bond to one of its light atoms can be several times too low. The layer serves as the surface. Its atoms stay near their places in the lowest arrangement found in which all touch the slab, and none of the slab's moves by over about 1.8 Å. Each energy is taken against that layer alone. Whatever the equation names is added to the whole layer. Whether such a layer would form, or last at a process's temperature, isn't tested here.", "the_layer_alone_in_rev-vdW-DF2": {"copies_by_their_bonds": {"Si to 1 Si and 1 Ta": 5, "Si to 3 Si and 1 Ta": 4, "Si to 2 Si and 2 Ta": 4, "Si to 1 Si": 2, "Si to 4 Si and 2 Ta": 1, "Si to 1 Si and 2 Ta": 1, "no bond to the slab": 1}, "contacts_of_bonding_length_between_copies": {"Si–Si": 20}, "it_rebuilds_the_face": "It moves atoms of the slab by up to about 1.6 Å."}, "known_errors": ["Against 9 binding energies of H, O and small molecules on Ru, Rh and Ir, derived from measurements, the mean absolute error was 0.33 eV (29% of the mean size) in rev-vdW-DF2, 0.49 (43%) in r²SCAN+rVV10, 0.33 (29%) in optB88-vdW and 0.29 (25%) in RPBE. In rev-vdW-DF2, all of them were too strong. RPBE's error is mostly that of NH₃ and two alkanes, which it binds too weakly or not at all. In rev-vdW-DF2, 7 differences between them of over 0.2 eV (0.61 on average) were 25% off, and 100% had the right sign. So rev-vdW-DF2 missed our pass mark (0.2 eV and 25%, with differences under 50% off and 85% right in sign). Trends between faces are barely tested. No measured case had a halogen, a precursor or a large ligand, or was on Mo or a compound.", "In all 26 whole reactions that were checked against tabulated enthalpies (of metal halides, carbonyls and RuO₄), all four methods put the way from the gaseous precursor to the film too far uphill, by a mean 1.6 to 1.9 eV a molecule (47% to 57% of the mean size). Their spread doesn't show this error, and how it's shared among the steps is unknown.", "That check is of clean faces. Among spectators only two values were checked, water's binding among O on Ru and CO's barrier to burning among O on Rh (with 0.44 of a layer, against the measured 0.5), and the mean absolute error was 0.18 eV (20% of the mean size) in rev-vdW-DF2, 0.33 (37%) in r²SCAN+rVV10, 0.18 (21%) in optB88-vdW and 0.27 (30%) in RPBE. These are too few for a pass.", "A lower arrangement may exist. A fragment that is no step's reactant has seldom had such a start.", "Of 161 random states and tops on covered faces, a search twice as long from another seed found one lower by over 0.1 eV for 29 (18%), by 1.12 eV at most, and only a higher one for 25. It found one for 1 of the 2 that had none.", "In 14 random cases with no spin in the narrower cells, VASP's r²SCAN+rVV10 gave the saddles' heights over their two ends within 0.008 eV of this program's on average (1.0% of their mean size), and 0.04 eV at worst."], "search": "The learned potential PET-MAD relaxed 112 starts, and then 96 changes to the lowest. The starts brought the free molecule down onto the layer, and as that could bond its centre to the surface, 72 more were docked. Another learned potential relaxed the lowest again, with more starts. DFT relaxed 5 of the proposed structures.", "reaction": "TaF5(g) → TaF5*", "its_energy_eV": {"covered": {"rev-vdW-DF2": -0.81, "r²SCAN+rVV10": -0.95, "optB88-vdW": -0.96, "RPBE": -0.22, "range": "0.74 eV, 101% of their mean size (0.15 eV without RPBE)", "signs": "agree"}, "clean": {"rev-vdW-DF2": -0.72, "r²SCAN+rVV10": -0.92, "optB88-vdW": -0.85, "RPBE": 0.06}}, "rise_from_the_clean_face_eV": {"rev-vdW-DF2": -0.09, "r²SCAN+rVV10": -0.03, "optB88-vdW": -0.11, "RPBE": -0.28, "range": "0.25 eV, 196% of their mean size (0.08 eV without RPBE)", "signs": "too near zero to tell"}, "in_rev-vdW-DF2": {"bonded": "Ta to 1 Si", "bonded_on_the_clean_face": "Ta to 1 Si; F to 1 Ta", "bonds_to_the_slab_Å": {"Ta1–Si(l)": [2.85]}, "own_bonds_Å": {"Ta1–F2": 1.87, "Ta1–F3": 1.9, "Ta1–F4": 1.92, "Ta1–F5": 1.9, "Ta1–F6": 1.89}, "bader_charge_e": -0.3, "bader_charges_e": {"Ta1": 3.0, "F2": -0.62, "F3": -0.67, "F4": -0.7, "F5": -0.67, "F6": -0.65}, "work_function_eV": {"the_layer_alone": 4.92, "with_it": 5.62}, "wavenumbers_cm-1": "7 19 28 63 71 75 104 166 178 201 205 210 276 564 599 613 644 662", "structure_Å": "Ta1 0.00 0.00 3.89; F2 1.08 0.52 5.33; F3 0.35 -1.87 3.93; F4 1.39 0.15 2.57; F5 -0.61 1.71 3.35; F6 -1.60 -0.28 4.85; Si(l) -1.47 -0.86 1.61"}, "run_times": ["a search for a fragment's layers with the learned potential PET-MAD (120 atoms): 3,167 s on 16 vCPUs (AMD EPYC).", "anneals by molecular dynamics, and relaxations with a learned potential, and not DFT (105 atoms): 94 s on one shared H100.", "relaxations with a learned potential, and not DFT, 2 runs (105 to 111 atoms): 2 to 37 s each on one shared H100.", "rev-vdW-DF2 relaxation of a slab in our DFT code, 9 runs (105 to 111 atoms): 73 to 496 s each on 16 vCPUs (AMD EPYC, Intel Xeon).", "rev-vdW-DF2 single point on a slab in our DFT code, with a search for lower electronic states, 4 runs (105 to 111 atoms): 32 to 726 s each on 16 vCPUs (AMD EPYC, Intel Xeon).", "a search for a fragment's poses with the learned potential PET-MAD (111 atoms): 1,505 s on 16 vCPUs (AMD EPYC).", "r²SCAN+rVV10 single point on a slab in our DFT code, with a search for lower electronic states, 2 runs (105 to 111 atoms): 539 to 628 s each on 16 vCPUs (Intel Xeon).", "optB88-vdW single point on a slab in our DFT code, with a search for lower electronic states, 2 runs (105 to 111 atoms): 74 to 78 s each on 16 vCPUs (AMD EPYC).", "RPBE single point on a slab in our DFT code, with a search for lower electronic states, 2 runs (105 to 111 atoms): 79 to 213 s each on 16 vCPUs (AMD EPYC, Intel Xeon).", "rev-vdW-DF2 force constants of an adsorbate by finite differences in our DFT code (111 atoms): 1,546 s on 16 vCPUs (Intel Xeon)."]}